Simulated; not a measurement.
{"step": "CH3CH2I* → CH3CHI* + H*", "covered_by": "Cl*, 6 in the cell, or 6.0 a nm²", "face": "Rh(111)", "about": "Part of a network of reactions for the thermal atomic layer deposition of Rh on itself. The slab was cut from the crystal at rev-vdW-DF2's lattice (a = 3.811 Å), and is 6.6 Å thick, with its lowest 50% of atoms held. In rev-vdW-DF2's tests of this slab with Cl, CO and an adatom, a finer k-mesh than the energies' moved an energy of adsorption by up to 0.01 eV (0.6%), a wider cell (where the site was the same) by 0.04 eV (2.1%), and more held layers by 0.06 eV (3.0%), where the percentages are of those energies' mean size. The clean slab has no moment in rev-vdW-DF2, but r²SCAN+rVV10 has a magnetic state that is 3 meV an atom lower, which isn't used.", "method": "Plane-wave PAW DFT in our DFT code. rev-vdW-DF2 made the structures and vibrations, from starts that learned potentials proposed, and r²SCAN+rVV10, optB88-vdW and RPBE are single points on those structures. optB88-vdW is close kin to rev-vdW-DF2, so their agreement shows little. RPBE has no dispersion, so it binds large fragments too weakly, to the slab and to each other. A star marks what is adsorbed. Energies are electronic, with no zero-point energy unless they say so. PET-MAD ran with D3 dispersion. The slab is Rh64, with its lowest 32 atoms held, in a cell of 1.01 nm² by 25 Å, with a dipole correction. Its k-mesh is 2×2 shifted for structures and 3×3 shifted for energies, which are extrapolated from a Gaussian smearing of 0.2 eV. Each energy had a search for lower electronic states. rev-vdW-DF2's also tested for a magnet, and the other methods have spin only where it found one. In a bond or a structure the slab's atoms are marked (s) and the layer's (l), and z is from the slab's highest atom under the layer alone. Atoms count as bonded within 1.22 times the sum of their covalent radii plus 0.1 Å, and hollows of different stacking aren't told apart. Wavenumbers are with the slab held still, so by the reduced mass the stretch of a bond to one of its atoms is too low, by up to about half where that atom is much the lighter. The layer is held still too, so the stretch of a heavy atom's bond to one of its light atoms can be several times too low. The layer's copies are spectators, and whatever the equation names is added to them. Every structure has that same count, which stay whole on the slab but are arranged anew, and its energy is taken against the layer alone, as its own search arranged it, which needn't be the lowest way. What is added can squeeze the spectators into the rest of a small cell, which can cost more than on a wide face at this coverage. Only a metal atom that is added, bare or in a complex, may bond to spectators, and not if one of its ligands is their like. Any other bond to one counts as another species, and so as another step. Whether such a layer would form, or last at a process's temperature, isn't tested here. Each reactant and product is at its lowest found, in a cell of its own with the whole layer.", "the_layer_alone_in_rev-vdW-DF2": {"copies_by_their_bonds": {"Cl to 3 Rh": 4, "Cl to 2 Rh": 2}}, "search": "The learned potential PET-MAD began 18 scans and 40 guesses with the bonds half made, tried tops in 112 further arrangements of the spectators, and refined the lowest. DFT tried 3 of its lowest paths, and a lower one may exist. Moves between sites, of the spectators too, are taken to be faster than the step.", "known_errors": ["Against 15 barriers of small molecules on Ru, Rh, Ir and NiAl, derived from measurements (three are those of functionals that match molecular beams, one of them RPBE), the mean absolute error was 0.41 eV (46% of the mean size) in rev-vdW-DF2, 0.50 (55%) in r²SCAN+rVV10, 0.35 (39%) in optB88-vdW and 0.16 (18%) in RPBE. On average rev-vdW-DF2 put the 7 from the gas 0.56 eV (77%) too low, the 5 splittings on the surface 0.29 eV (31%) too low and the 3 recombinations 0.28 eV (22%) too high. In rev-vdW-DF2, 29 differences between them of over 0.2 eV (0.87 on average) were 58% off, and 86% had the right sign. So rev-vdW-DF2 missed our pass mark (0.2 eV and 25%, with differences under 50% off and 85% right in sign). RPBE met it. Trends between faces are barely tested. No measured case had a halogen, a precursor or a large ligand, or was on Mo or a silicide.", "That check is of clean faces. Among spectators only two values were checked, water's binding among O on Ru and CO's barrier to burning among O on Rh (with 0.44 of a layer, against the measured 0.5), and the mean absolute error was 0.18 eV (20% of the mean size) in rev-vdW-DF2, 0.33 (37%) in r²SCAN+rVV10, 0.18 (21%) in optB88-vdW and 0.27 (30%) in RPBE. These are too few for a pass.", "A lower arrangement may exist. A fragment that is no step's reactant has seldom had such a start.", "Of 161 random states and tops on covered faces, a search twice as long from another seed found one lower by over 0.1 eV for 29 (18%), by 1.12 eV at most, and only a higher one for 25. It found one for 1 of the 2 that had none.", "In 14 random cases with no spin in the narrower cells, VASP's r²SCAN+rVV10 gave the saddles' heights over their two ends within 0.008 eV of this program's on average (1.0% of their mean size), and 0.04 eV at worst."], "outcome": "The top is a saddle that was converged on DFT's forces, with a negative curvature along its mode. DFT relaxations from its two sides gave the structures before and after it. Those could stop at 0.05 eV/Å, so either may be a shelf and no true minimum.", "top_above_the_reactants_eV": {"covered": {"rev-vdW-DF2": 0.97, "r²SCAN+rVV10": 0.97, "optB88-vdW": 1.08, "RPBE": 1.46, "range": "0.49 eV, 44% of their mean size (0.11 eV without RPBE)"}}, "top_above_the_free_molecule_eV": {"covered": {"rev-vdW-DF2": -0.05, "r²SCAN+rVV10": -0.26, "optB88-vdW": -0.04, "RPBE": 1.5, "range": "1.76 eV, 381% of their mean size (0.22 eV without RPBE)", "signs": "differ, but only by RPBE's"}}, "top_above_the_products_eV": {"covered": {"rev-vdW-DF2": 0.68, "r²SCAN+rVV10": 0.73, "optB88-vdW": 0.69, "RPBE": 0.61, "range": "0.12 eV, 18% of their mean size (0.05 eV without RPBE)"}}, "reaction_energy_eV": {"covered": {"rev-vdW-DF2": 0.3, "r²SCAN+rVV10": 0.24, "optB88-vdW": 0.39, "RPBE": 0.85, "range": "0.61 eV, 137% of their mean size (0.15 eV without RPBE)", "signs": "agree"}}, "rates": {"about": "By transition-state theory, at kT/h over the highest in free energy of the top and the two sides, with no tunnelling, diffusion or count of equivalent paths. Where two fragments meet, a constant is per site, and is to be multiplied by both coverages. The adsorbate's atoms vibrate harmonically on a rigid slab, with imaginary modes and those under 50 cm⁻¹ raised to that, which understates the entropy of what is loosely bound. They leave out the layer's own vibrations and the entropy of its arrangements.", "°C": [200, 300, 400], "forward": {"rev-vdW-DF2_zero_point_change_to_the_top_eV": -0.17, "rev-vdW-DF2_prefactor_over_the_top_at_300_°C_per_s": "9.8e+11", "log10_rate_constant_per_s": {"rev-vdW-DF2": [3.4, 4.9, 6.0], "r²SCAN+rVV10": [3.4, 5.0, 6.1], "optB88-vdW": [2.2, 4.0, 5.2], "RPBE": [-1.8, 0.6, 2.4], "range": [5.2, 4.4, 3.7], "range_without_RPBE": [1.2, 1.0, 0.9]}}, "backward": {"rev-vdW-DF2_zero_point_change_to_the_top_eV": -0.04, "rev-vdW-DF2_prefactor_over_the_top_at_300_°C_per_s": "1.9e+13", "log10_rate_constant_per_s": {"rev-vdW-DF2": [6.4, 7.7, 8.6], "r²SCAN+rVV10": [5.8, 7.2, 8.2], "optB88-vdW": [6.2, 7.5, 8.4], "RPBE": [7.1, 8.3, 9.1], "range": [1.3, 1.1, 0.9], "range_without_RPBE": [0.6, 0.5, 0.4]}}, "from_the_gas": {"about": "Of an ideal gas that is trapped at every collision, and then either leaves or takes this step, on 15 sites a nm². It assumes a free way to where the path begins, which may be a ready hole in the layer, so the real chance may be orders of magnitude lower.", "collisions_per_site_and_s_at_10_Pa": [6500.0, 5900.0, 5400.0], "log10_chance_per_collision_if_the_way_in_is_free": {"rev-vdW-DF2": [-3.0, -3.2, -3.2], "r²SCAN+rVV10": [-0.9, -1.4, -1.7], "optB88-vdW": [-3.1, -3.2, -3.3], "RPBE": [-19.5, -16.8, -14.8], "range": [18.6, 15.4, 13.1], "range_without_RPBE": [2.2, 1.8, 1.6]}}}, "in_rev-vdW-DF2": {"apart": {"CH3CH2I*": "I to 1 Rh", "CH3CHI*": "C to 1 Rh; I to 1 Rh", "H*": "H to 3 Rh"}, "along_the_path": {"before": {"eV_against_the_top_on_the_structures_mesh": -0.83, "parting_C5–H7_Å": 1.1, "bonded": "I to 1 Rh"}, "top": {"eV_against_the_top_on_the_structures_mesh": 0.0, "parting_C5–H7_Å": 1.49, "bonded": "C to 1 Rh; H to 1 Rh; I to 1 Rh"}, "after": {"eV_against_the_top_on_the_structures_mesh": -0.55, "parting_C5–H7_Å": 2.32, "bonded": "C to 1 Rh; H to 3 Rh; I to 1 Rh"}}, "at_the_top": {"bonds_to_the_slab_Å": {"C5–Rh(s)": [2.24], "H7–Rh(s)": [1.64], "I8–Rh(s)": [2.6]}, "own_bonds_Å": {"C1–H2": 1.1, "C1–H3": 1.1, "C1–H4": 1.1, "C1–C5": 1.52, "C5–H6": 1.09, "C5–I8": 2.22}, "bader_charge_e": 0.24, "bader_charges_e": {"C1": 0.03, "H2": 0.01, "H3": 0.05, "H4": 0.03, "C5": -0.27, "H6": 0.1, "H7": 0.04, "I8": 0.23}, "work_function_eV": {"the_layer_alone": 5.45, "with_it": 4.95}, "wavenumbers_cm-1": "849i 46 80 115 134 218 243 305 321 377 479 929 947 986 1023 1193 1350 1422 1428 1798 2936 3000 3026 3049", "to_the_nearest_spectators_Å": ["H6–Cl(l) 2.49", "H6–Cl(l) 2.66", "H3–Cl(l) 2.85"], "structure_Å": "C1 0.00 0.00 3.45; H2 -0.25 0.43 4.43; H3 -0.44 -1.01 3.41; H4 1.09 -0.09 3.36; C5 -0.62 0.84 2.35; H6 -1.70 0.93 2.48; H7 -0.01 -0.07 1.34; I8 0.14 2.92 2.55; Rh(s) -0.74 0.75 0.11; Rh(s) 0.55 3.08 -0.01; Cl(l) -3.62 2.40 1.86; Cl(l) -2.99 -1.37 2.15; Cl(l) 1.12 -2.92 2.00"}}, "notes": ["The clean face's top is no saddle."], "doubts": ["The barrier to getting through the layer from the gas has no estimate here, and may be what limits this step."], "run_times": ["a search for a fragment's layers with the learned potential PET-MAD (80 atoms): 1,320 s on 16 vCPUs (AMD EPYC).", "anneals by molecular dynamics, and relaxations with a learned potential, and not DFT (70 atoms): 82 s on one shared H100.", "relaxations with a learned potential, and not DFT (70 atoms): 1 s on one shared H100.", "rev-vdW-DF2 relaxation of a slab in our DFT code, 4 runs (70 atoms): 43 to 54 s each on 16 vCPUs (AMD EPYC).", "rev-vdW-DF2 single point on a slab in our DFT code, with a search for lower electronic states, 4 runs (70 to 78 atoms): 23 to 914 s each on 16 vCPUs (AMD EPYC, Intel Xeon).", "a search for a fragment's poses with the learned potential PET-MAD (72 atoms): 374 s on 16 vCPUs (AMD EPYC).", "a search for a step's saddles with the learned potential PET-MAD, 2 runs (72 to 78 atoms): 1,171 to 3,746 s each on 16 vCPUs (AMD EPYC, Intel Xeon).", "a search for a fragment's poses among spectators with the learned potential PET-MAD (78 atoms): 529 s on 16 vCPUs (Intel Xeon).", "rev-vdW-DF2 search for a saddle and its ends in our DFT code, with the learned potential PET-MAD choosing the steps (78 atoms): 979 s on 16 vCPUs (AMD EPYC).", "r²SCAN+rVV10 single point on a slab in our DFT code, with a search for lower electronic states, 2 runs (70 to 78 atoms): 138 to 145 s each on 16 vCPUs (AMD EPYC).", "optB88-vdW single point on a slab in our DFT code, with a search for lower electronic states, 2 runs (70 to 78 atoms): 42 to 68 s each on 16 vCPUs (AMD EPYC, Intel Xeon).", "RPBE single point on a slab in our DFT code, with a search for lower electronic states, 2 runs (70 to 78 atoms): 34 to 112 s each on 16 vCPUs (AMD EPYC, Intel Xeon).", "rev-vdW-DF2 force constants of an adsorbate by finite differences in our DFT code, 2 runs (78 atoms): 452 to 829 s each on 16 vCPUs (Intel Xeon)."]}